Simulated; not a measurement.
{"formula": "CeCu2Ge2", "space_group": "I4/mmm", "property": "surface energy and work function", "of": {"face": "(1 0 3)", "termination": "Cu, with Ge at 0.31 Å beneath it as cut"}, "method": {"name": "r²SCAN on a slab", "program": "dft", "known_error": "In our r²SCAN tests on four faces of Fe and Ni, work functions were 0.25 to 1.0 eV too low, and Fe's mean surface energy matched measurement; other magnets' are untested."}, "notes": ["The slab was started in the crystal's magnetic order, and no other was tried at the face.", "Its f electrons can settle in other orbitals than the crystal's, which isn't checked directly. In our tests that moved a metal's surface energy by about 0.1 J/m², and made an oxide's far too high.", "The surface stress is rough: in our test on one face of a metal, it went from 0.8 to 1.9 N/m with the mesh and the thickness.", "The moments are sizes, for each element's outermost atoms, however deep those lie. Each is within a sphere whose radius is about 0.4 of its atom's shortest bond, so a change in that bond at the face changes the value by that alone.", "The slab is bare and stoichiometric. A learned potential (PET-OMat) chose its cut and starting positions, from which r²SCAN relaxed it, with its middle held. A reconstruction may have been missed, and no other thickness was tried.", "The remaining notes are on the crystal's structure and ground state.", "r²SCAN leaves the 4f electron of trivalent Ce at the Fermi level, which can make an insulator a metal. A partly filled 4f shell has several states in r²SCAN, and a calculation can end in one that is up to 0.1 eV per atom above the lowest.", "r²SCAN can give a metal moments that are too large, or that the real one lacks, and can choose the wrong order."], "caution": "Some of these results are doubtful; see the notes after them.", "structure": {"cell": {"a": 4.145, "c": 10.219}, "sites": [["Ce", "2a", 0, 0, 0], ["Cu", "4d", 0, 0.5, 0.25], ["Ge", "4e", 0, 0, 0.3769]], "relaxed_in": "r²SCAN", "starting_structure": "a calculated one from the Materials Project", "slab": {"atoms": 20, "thickness_A": 10.5, "surface_cell": {"a": 4.14, "b": 8.31, "gamma": 104.4}}}, "values": {"surface_energy_J_per_m2": 1.06, "work_function_eV": 3.94, "tensile_surface_stress_averaged_over_directions_N_per_m": 0.6, "outer_atoms_move_out_from_slab_middle_A": {"Cu": -0.44}, "moment_within_spheres_of_topmost_atoms_μB": {"Ce": 0.92}, "their_moment_within_spheres_in_the_crystal_μB": {"Ce": 0.89}}, "ground_state": {"method": "r²SCAN", "program": "dft", "energy_above_hull_meV_per_atom": 0, "magnetic_order": "antiferromagnetic"}, "notes_on_the_results": {"notes": ["Those differ slightly, which adds to the error of any difference between the runs, and can by itself fail a check.", "The cut breaks 18.0 Ce–Cu (3.29 Å), 12.0 Ce–Ge (3.19 Å), 6.0 Cu–Cu (2.93 Å), 6.0 Cu–Ge (2.45 Å) and 3.0 Ge–Ge (2.52 Å) bonds per nm², for the two new faces together.", "The remaining notes are on the crystal's structure and ground state.", "Learned potentials relaxed some other structures of this formula and put them higher, and DFT didn't calculate them, so one may still be lower."]}, "run_times": {"this_property": ["The learned potential PET-OMat, first guess at the structure, which DFT may not use (10 atoms): 10 s on 4 vCPUs (AMD EPYC).", "The learned potential PET-OMat, screening and relaxations of candidate slabs, 3 runs (at most 96 atoms): from 38 s (1 face) to 4.0 min (12 faces) on 16 vCPUs, summing to 5.8 min.", "r²SCAN relaxation in a fixed cell, 2 runs (spin-polarised, cell with vacuum, 5 steps): 2.4 min (20 atoms, 45 k-points) and 4.2 min (40 atoms, 35 k-points) on 16 vCPUs (AMD EPYC).", "r²SCAN single point, 6 runs (spin-polarised): from 1.9 min (10 atoms, 1,274 k-points) to 6.4 min (40 atoms, 70 k-points, cell with vacuum) on 16 vCPUs, summing to 18 min.", "r²SCAN relaxation in a fixed cell, with its SCF unconverged, 2 runs (20 atoms, spin-polarised, cell with vacuum): 8.9 min (45 k-points) and 14 min (81 k-points) on 16 vCPUs (AMD EPYC).", "r²SCAN relaxation in a fixed cell, 2 runs (20 atoms, spin-polarised, cell with vacuum): 20 min (45 k-points, 4 steps) and 50 min (81 k-points, 5 steps) on 32 vCPUs (AMD EPYC).", "r²SCAN single point, with its SCF unconverged, 2 runs (20 atoms, spin-polarised, cell with vacuum): 18 min (98 k-points) and 24 min (196 k-points) on 16 vCPUs (AMD EPYC).", "r²SCAN single point, 2 runs (20 atoms, spin-polarised, cell with vacuum): 21 min (98 k-points) and 47 min (196 k-points) on 32 vCPUs.", "Together these used 99 vCPU-hours.", "These runs were for 4 cuts of its faces together."]}}